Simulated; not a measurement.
{"formula": "Pd2Au5Zn5", "space_group": "C2/m", "property": "Mössbauer parameters", "of": {"nucleus": "197Au"}, "method": {"name": "r²SCAN", "program": "dft", "known_error": "Those of linear gold(I) were 11 to 38% too small, and those of square-planar gold(III) up to 1.9 mm/s off, most of all where the measured one is near zero."}, "notes": ["Spin–orbit coupling is left out, which can move the gradients at and beside Au. In our tests it moved some heavy elements' by next to nothing, and Bi's in Bi₂Se₃ by over half.", "Where the asymmetry is near 1, the signs and Vzz's axis say little.", "The line was fitted to shifts from −1.47 to +2.45 mm/s, so one outside that range may be further off."], "structure": {"cell": {"a": 7.352, "b": 4.466, "c": 11.86, "beta": 100.08}, "sites": [["Pd", "4i", 0.4666, 0, 0.285], ["Au", "2a", 0, 0, 0], ["Au", "4i", 0.1725, 0, 0.5803], ["Au", "4i", 0.2399, 0, 0.8353], ["Zn", "2d", 0, 0.5, 0.5], ["Zn", "4i", 0.1337, 0, 0.312], ["Zn", "4i", 0.3655, 0, 0.069]], "relaxed_in": "r²SCAN", "starting_structure": "a calculated one from the Alexandria database"}, "values": {"sites": {"Au1": {"isomer_shift_mm_per_s": null, "quadrupole_splitting_mm_per_s": -1.83, "Vzz_1e21_V_per_m2": -15.1, "asymmetry": 0.96, "Vzz_axis": "towards a neighbouring Au"}, "Au2": {"isomer_shift_mm_per_s": null, "quadrupole_splitting_mm_per_s": -1.11, "Vzz_1e21_V_per_m2": -10.4, "asymmetry": 0.23, "Vzz_axis": "along its bonds to Au and Pd"}, "Au3": {"isomer_shift_mm_per_s": null, "quadrupole_splitting_mm_per_s": -0.88, "Vzz_1e21_V_per_m2": -8.25, "asymmetry": 0.23, "Vzz_axis": "towards a neighbouring Au"}}}, "ground_state": {"method": "r²SCAN", "program": "dft", "energy_above_hull_meV_per_atom": 73, "magnetic_order": "none"}, "notes_on_the_results": {"notes": ["The parameters are for atoms at rest. Velocities are for the γ ray of 77.3 keV. The splitting has the sign of eQVzz, for the ground level's tabulated quadrupole moment Q of +547 mb (Stone, IAEA, INDC(NDS)-0833, 2021). A site's number counts its element's sites in the structure's order.", "At Au1 the isomer shift comes out as +2.99 mm/s.", "At Au2 the isomer shift comes out as +1.21 mm/s.", "At Au3 the isomer shift comes out as +1.00 mm/s.", "By Löwdin's projections in the DFT code, Au1's d orbitals hold 9.79 electrons, and dxy + dx²−y² − (dxz + dyz)/2 − dz² is +0.04, with z along the axis of Vzz; Au2's d orbitals hold 9.78 electrons, and dxy + dx²−y² − (dxz + dyz)/2 − dz² is +0.02, with z along the axis of Vzz; Au3's d orbitals hold 9.78 electrons, and dxy + dx²−y² − (dxz + dyz)/2 − dz² is +0.03, with z along the axis of Vzz. These counts move charge from anions to cations, so they compare only between sites with like neighbours, and to about 0.03 electron. A positive imbalance makes Vzz more positive, but uneven p orbitals, which aren't counted, often outweigh it.", "The isomer shift is against a source in Pt, from the density at the nucleus by a straight line that is fitted to the measured shifts of 12 sites. It misses those by nearly a fifth of their range, so the shift isn't given as a value."]}, "run_times": {"this_property": ["r²SCAN single point with electric field gradients (12 atoms, 1,125 k-points): 49 s on 16 vCPUs (Intel Xeon).", "r²SCAN single point with electric field gradients on a coarser k-mesh as a check (12 atoms, 576 k-points): 92 s on 4 vCPUs (Intel Xeon).", "r²SCAN single point (12 atoms, 576 k-points): 53 s on 16 vCPUs (Intel Xeon).", "Together these used 33 vCPU-minutes."]}}